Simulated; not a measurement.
{"formula": "YMg3", "space_group": "Pm-3m", "property": "plasma frequency and Fermi velocity", "method": {"name": "r²SCAN", "program": "The DFT code and BoltzTraP2 26.3.1", "known_error": "In our tests on 28 metals, its plasma frequencies missed the measured ones by 13% in the median and were mostly too high, most of all in the magnets Fe and FeSn, at 1.7 and 2.6 times the measured."}, "notes": ["BoltzTraP2 interpolated the bands from 624 irreducible k-points. The sums over the Fermi surface are at 300 K, without spin–orbit coupling. The plasma frequency is Drude's, unscreened. All electrons are taken to have one mean free path λ, which isn't calculated. Correlations that make electrons heavier are left out.", "These are the figures of the magnetic order that is given, and can change much with that order."], "caution": "The crystal's structure or ground state is in some doubt; see the notes after the results.", "structure": {"cell": {"a": 4.666}, "sites": [["Y", "1a", 0, 0, 0], ["Mg", "3c", 0, 0.5, 0.5]], "relaxed_in": "r²SCAN", "starting_structure": "a calculated one from the Alexandria database"}, "values": {"plasma_frequency_eV": 3.44, "rms_fermi_velocity_1e5_m_per_s": 3.3, "resistivity_times_mean_free_path_1e-16_ohm_m2": 16.5}, "ground_state": {"method": "r²SCAN", "program": "dft", "energy_above_hull_meV_per_atom": 27, "magnetic_order": "antiferromagnetic"}, "notes_on_the_results": {"notes": ["On their own k-mesh, these sums have 1.06 states per eV and atom at the Fermi level.", "The remaining notes are on the crystal's structure and ground state.", "The crystal lies 27 meV per atom above another structure of this formula, one from the Materials Project in space group Fm-3m.", "Only some starts reach its moments, and DFT often gives such a metal moments that the real one lacks, so this one's may not be real."]}, "run_times": {"this_property": ["r²SCAN single point with band energies, 9 runs (8 atoms, 10×10×10 k-mesh, spin-polarised): from 10 s (bands at 20 k-points) to 16 s (bands at 320 k-points) on 16 vCPUs, summing to 2.0 min.", "BoltzTraP2, band interpolation and Boltzmann transport, 5 runs (8 atoms, 10 bands): from 5 s (20 irreducible k-points) to 21 s (624 irreducible k-points) on 4 vCPUs (AMD EPYC), summing to 50 s.", "Together these used 36 vCPU-minutes."]}}